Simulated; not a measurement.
{"formula": "SrZnF6", "space_group": "P-1", "property": "band gap and magnetic moments under pressure", "method": {"name": "r²SCAN, from cells of slightly less and more volume with the shape and atoms relaxed, at 0 K", "program": "dft", "known_error": "In our tests of r²SCAN on nine mostly stiff crystals without moments, the gap's dE/d ln V was on average 1.0 eV from the measured one and its dE/dP 7 meV per GPa, though a soft crystal's error per GPa can be many times that, and those tests say nothing of a magnet's slopes."}, "notes": ["The remaining notes are on the crystal's structure and ground state.", "Where the moments lie on non-metals, the gap in r²SCAN can be far narrower than a hybrid functional's.", "r²SCAN can choose the wrong magnetic order, or give one to a crystal that really has none."], "caution": "The crystal's structure or ground state is in some doubt; see the notes after the results.", "values": {"gap_slope_with_pressure_meV_per_GPa": -63.9, "gap_slope_with_log_volume_eV": 2.05, "least_direct_gap_slope_with_log_volume_eV": 3.32, "log_moment_slope_with_log_volume": 0.04, "hydrostatic_bulk_modulus_GPa": 32.1}, "structure": {"cell": {"a": 4.292, "b": 4.851, "c": 5.162, "alpha": 79.33, "beta": 91.16, "gamma": 82.56}, "sites": [["Sr", "1a", 0, 0, 0], ["Zn", "1h", 0.5, 0.5, 0.5], ["F", "2i", 0.1321, 0.7353, 0.6228], ["F", "2i", 0.2133, 0.4367, 0.1971], ["F", "2i", 0.4618, 0.1652, 0.7553]], "relaxed_in": "r²SCAN", "starting_structure": "a calculated one from the Alexandria database"}, "ground_state": {"method": "r²SCAN", "program": "dft", "energy_above_hull_meV_per_atom": 93, "band_gap_eV": 0.47, "magnetic_order": "ferromagnetic", "kind_of_order_is_decided_in_this_method": false}, "notes_on_the_results": {"notes": ["With 2% less and more volume (steps of 0.02 in ln V), and the shape and atoms relaxed, in the same magnetic order, the pressure changes by +0.69 and −0.60 GPa, which is a bulk modulus of 32.1 GPa. Each 1% of volume changes a by 0.18%, b by 0.36% and c by 0.47%, and the angles too.", "The r²SCAN gap changes by −43 meV when squeezed and by +39 meV when stretched, so dE/d ln V is 2.05 eV and dE/dP is −63.9 meV per GPa.", "The least direct gap changes by −70 meV when squeezed and by +62 meV when stretched, so its dE/d ln V is 3.32 eV and its dE/dP is −103.5 meV per GPa.", "The integral of the spin density's size, which is 0.28 μB per atom, changes by −0.09% when squeezed and by +0.09% when stretched, so d ln m/d ln V is 0.04. The net moment doesn't change.", "The remaining notes are on the crystal's structure and ground state.", "Started from a learned potential's guess instead, DFT relaxes the crystal into another form, with space group R-3 and 12.29 Å³ per atom, which is 6 meV per atom lower, and which the energy above the hull doesn't count.", "The magnetic order is undecided, since the lowest states are too close to rank with confidence.", "The gap depends on the order: in r²SCAN and on the same k-points, another state, with opposed spins and no net moment, has a gap that is 0.27 eV wider."]}, "run_times": {"this_property": ["r²SCAN relaxation in a fixed cell, 11 runs (8 atoms, 392 k-points, spin-polarised): from 17 s (1 step) to 37 s (5 steps) on 16 vCPUs (AMD EPYC), summing to 5.0 min.", "r²SCAN single point with band energies, 3 runs (8 atoms, 392 k-points, spin-polarised): from 12 s to 17 s (both of those: bands at 146 k-points) on 16 vCPUs (AMD EPYC), summing to 45 s.", "Together these used 91 vCPU-minutes."]}}